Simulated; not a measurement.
{"material": "amorphous SiO₂/largely crystalline HfO₂ with an oxide layer of La, at 3.6×10¹⁴ cations/cm²", "family": "thinner and thicker dipole layers between amorphous silica and largely crystalline hafnia", "design": {"dopant": "La", "codopant": null, "share": 50, "cations": 4}, "added_cations_1e14_per_cm2": {"La": 3.63}, "method": "Learned potentials made this structure. NEP89 quenched the two films, and PET-MAD relaxed them, and then, with every mass set to 25 u, melted the middle of the stack at 5000 K, held it at 3200 K for 4.5 ps, cooled it to 1400 K in 9 ps and then to 100 K, and relaxed it. r²SCAN at 500 eV (PAW, Γ point, dipole correction) then relaxed it for up to 12 steps, towards 0.12 eV/Å. Atoms tagged 0 stayed where the potentials put them, and those tagged 2 moved as one body. The undoped stacks' and crystalline oxides' values were calculated beforehand in the DFT code, with the same PAW files. A threshold shift is the vacuum step of a blank, which is the same stack with a layer of HfO₂, less this stack's. The blank's layer has as many cations as this one. What HSE06 adds to the blank is taken from a blank with eight. No cell was tested for whether bonds still join the silica to the hafnia.", "check_against_measurements": "At this dose the method failed its check. With La, Al and Y, mean shifts from the blank were 0.165 V off, where predicting no shift gives 0.166, though the three came out in the measured order. From the stack with no layer, which wasn't the check's zero, they were 0.05 V off. The measured values were interpolated or scaled from other doses, and the other elements and quantities are unchecked at this one. Measured with La alone, in other stacks: −55 mV for each 10¹⁴/cm² (Suarez-Segovia et al., IEEE Electron Device Letters), and −0.35 V from a cap of unknown dose (Sato et al., VLSI Symposium 2008).", "limits": "There is no silicon channel, gate metal or fixed charge, and the layer was put at the interface by hand. The potentials have no explicit long-range electrostatics. PET-MAD's energies favour large dipoles more than r²SCAN's do, so it probably exaggerates differences between layers. The slab's free faces can set its gap. The melt's height is fixed by an assumed volume for each oxide, which the added thickness mostly repeats.", "note": "This is one small glass. Its step scatters from glass to glass by 0.6 to 1.2 V, depending on the layer, so only the mean of many is a prediction. A state's shares are as the DFT code divides it among the atoms, and another division would give other shares.", "zero_of_the_shifts": "The blank only adds HfO₂ to HfO₂, which should shift nothing, yet its vacuum step lies 0.21 ± 0.05 V from that of the stack with no layer, for an unknown cause. So the zero of these shifts is unsure by about that much, and those from the blank were mostly more negative than the measured ones.", "threshold_shift_of_all_cells_V": {"mean": -0.358, "standard_error": 0.069, "cells": 128, "mean_from_the_stack_with_no_layer": -0.145}, "r2SCAN": {"vacuum_step_hafnia_less_silica_eV": -1.414, "slab_gap_eV": 3.853, "highest_filled_state_shares": {"O": 0.94, "Si": 0.02, "Hf": 0.01, "La": 0.03}, "lowest_empty_state_shares": {"O": 0.39, "Si": 0.0, "Hf": 0.61, "La": 0.0}, "threshold_shift_V": -0.257, "largest_force_left_eV_per_angstrom": 0.116, "dopants": {"La": {"effective_coordination_number": 5.49, "oxygen_bond_angstrom": 2.424, "share_of_its_oxygens_on_Si": 0.38, "share_of_its_oxygens_on_Hf": 0.76}}, "Si_O_Si_bridges": 44, "oxygens_on_one_Si": 8, "O_O_bonds": 0}, "structure_from_the_learned_potentials": {"cell_angstrom": [10.5, 10.5, 28.0], "elements": "O Si O O O O O O O O O O O Si Si Si O O Si Si O O O O Si Si O Si Si O Si O Si O O O O Si O Si Si O O O Si O O O O O Si O O O O O O O Si O Si O Si O O Si Si Si Si O O O Hf O O Hf Hf O O O O O O O O O O O O Hf O O O Hf O Hf O O O O O O Hf O Hf O O Hf Hf Hf O O Hf O O O Hf Hf O O O O Hf O Hf Hf O Hf O Hf O Hf O O Hf Hf O O O Hf O O O Hf O O La La La O O O La O", "tags": "0110011100010000110011011111000110010011100000101001011000011110001100111112112222211121222111121121222111221121222211221121212211222112221112121111111111", "positions_angstrom": [[9.02, 7.674, 6.17], [8.723, 8.348, 12.308], [3.174, 6.572, 11.031], [6.569, 7.898, 8.78], [5.704, 0.952, 7.821], [4.409, 8.617, 11.686], [7.296, 8.17, 13.137], [2.557, 1.896, 9.517], [7.184, 9.766, 6.232], [5.627, 4.313, 5.604], [6.888, 3.154, 7.488], [1.2, 3.307, 11.269], [9.786, 10.264, 6.129], [10.114, 6.482, 6.508], [3.222, 9.884, 6.45], [6.782, 3.162, 5.86], [9.631, 7.077, 12.666], [10.082, 4.587, 12.719], [4.653, 4.762, 6.869], [9.652, 3.538, 6.144], [5.688, 6.324, 10.521], [0.824, 5.902, 10.593], [3.261, 10.345, 8.002], [5.992, 2.46, 9.856], [6.642, 6.805, 13.751], [2.247, 6.045, 9.811], [2.279, 9.967, 10.427], [9.358, 5.75, 13.586], [9.175, 4.836, 8.766], [6.327, 1.685, 5.37], [5.993, 0.391, 6.298], [7.164, 10.439, 10.002], [3.679, 10.048, 11.327], [0.166, 2.249, 6.003], [3.303, 5.57, 6.445], [7.706, 5.599, 13.57], [5.41, 5.811, 7.835], [2.508, 6.942, 6.862], [4.702, 0.292, 10.358], [10.429, 9.817, 14.285], [7.653, 8.996, 9.44], [2.224, 7.022, 8.454], [3.272, 8.268, 6.37], [9.987, 6.098, 8.1], [8.67, 9.215, 6.66], [1.891, 0.118, 5.829], [8.412, 8.346, 10.737], [4.352, 3.371, 7.706], [1.373, 10.247, 13.808], [10.084, 5.055, 5.698], [0.534, 0.724, 6.532], [9.507, 4.186, 10.185], [1.067, 7.062, 6.15], [3.574, 0.368, 12.711], [5.181, 6.527, 13.009], [8.748, 9.251, 8.282], [8.274, 3.358, 5.288], [9.363, 3.619, 7.728], [5.638, 2.512, 8.294], [3.637, 3.002, 11.755], [6.112, 1.019, 10.639], [6.285, 7.019, 15.306], [0.162, 4.551, 11.218], [4.597, 10.316, 5.73], [0.81, 0.624, 8.162], [6.348, 6.304, 9.035], [2.696, 3.17, 10.496], [4.626, 7.021, 11.516], [2.168, 0.381, 9.051], [7.698, 5.417, 9.03], [6.366, 1.35, 12.187], [2.748, 4.52, 9.533], [5.144, 1.5, 13.769], [6.669, 1.814, 15.137], [6.887, 8.854, 19.038], [1.779, 0.649, 22.279], [6.522, 7.538, 17.367], [2.411, 6.843, 14.912], [3.528, 7.048, 22.71], [3.528, 9.854, 22.651], [7.026, 9.856, 22.659], [7.03, 1.798, 22.709], [3.528, 4.605, 22.656], [1.598, 2.481, 17.528], [0.631, 2.73, 15.114], [0.192, 5.687, 17.822], [8.768, 4.652, 20.703], [9.947, 5.792, 15.054], [8.777, 7.373, 20.895], [8.777, 0.651, 22.281], [5.277, 9.9, 20.698], [3.63, 3.627, 19.02], [10.482, 8.562, 19.102], [5.409, 4.756, 18.607], [10.408, 3.419, 19.123], [1.778, 5.899, 22.284], [7.329, 5.929, 18.347], [1.846, 8.534, 16.893], [8.767, 9.9, 20.697], [4.052, 3.096, 14.53], [7.026, 4.607, 22.664], [5.277, 4.651, 20.702], [5.279, 0.65, 22.283], [8.056, 0.733, 17.407], [4.936, 10.073, 18.6], [3.525, 8.71, 19.128], [3.528, 1.796, 22.709], [0.029, 3.236, 21.183], [10.292, 1.918, 16.63], [1.681, 4.274, 18.453], [1.776, 4.647, 20.701], [7.074, 3.449, 18.977], [3.53, 8.485, 21.18], [1.779, 2.121, 20.892], [5.278, 7.372, 20.898], [1.776, 9.896, 20.696], [1.708, 9.632, 18.516], [8.96, 4.708, 18.498], [0.026, 9.855, 22.649], [0.029, 7.048, 22.709], [5.371, 1.382, 17.78], [0.086, 0.301, 17.935], [0.029, 8.484, 21.179], [5.344, 3.735, 16.865], [7.028, 3.241, 21.186], [8.884, 9.664, 18.466], [7.03, 7.049, 22.712], [3.529, 3.236, 21.183], [4.862, 6.354, 17.623], [6.959, 2.387, 17.044], [0.03, 1.796, 22.708], [8.777, 5.902, 22.286], [5.28, 2.123, 20.897], [8.314, 8.483, 16.941], [0.813, 6.938, 16.041], [5.279, 5.9, 22.287], [8.778, 2.124, 20.895], [0.027, 4.606, 22.654], [5.333, 9.131, 16.893], [3.574, 2.245, 16.966], [2.646, 4.646, 16.768], [1.778, 7.37, 20.894], [8.816, 3.384, 16.939], [7.028, 8.49, 21.183], [5.421, 10.106, 14.329], [9.334, 9.685, 13.004], [4.145, 5.314, 15.283], [1.938, 2.139, 13.493], [3.338, 9.241, 14.96], [10.38, 8.412, 15.052], [9.706, 0.456, 15.212], [3.302, 0.961, 15.502], [7.453, 9.98, 15.195], [3.141, 0.565, 18.215]]}, "structure_after_r2SCAN": {"cell_angstrom": [10.5, 10.5, 28.0], "elements": "O Si O O O O O O O O O O O Si Si Si O O Si Si O O O O Si Si O Si Si O Si O Si O O O O Si O Si Si O O O Si O O O O O Si O O O O O O O Si O Si O Si O O Si Si Si Si O O O Hf O O Hf Hf O O O O O O O O O O O O Hf O O O Hf O Hf O O O O O O Hf O Hf O O Hf Hf Hf O O Hf O O O Hf Hf O O O O Hf O Hf Hf O Hf O Hf O Hf O O Hf Hf O O O Hf O O O Hf O O La La La O O O La O", "tags": "0110011100010000110011011111000110010011100000101001011000011110001100111112112222211121222111121121222111221121222211221121212211222112221112121111111111", "positions_angstrom": [[9.02, 7.674, 6.17], [8.523, 8.286, 12.32], [3.102, 6.597, 11.016], [6.569, 7.898, 8.78], [5.704, 0.952, 7.821], [4.289, 8.62, 11.754], [7.074, 8.035, 13.108], [2.532, 1.884, 9.549], [7.184, 9.766, 6.232], [5.627, 4.313, 5.604], [6.888, 3.154, 7.488], [1.298, 3.372, 11.323], [9.786, 10.264, 6.129], [10.114, 6.482, 6.508], [3.222, 9.884, 6.45], [6.782, 3.162, 5.86], [9.46, 7.026, 12.635], [10.052, 4.56, 12.676], [4.653, 4.762, 6.869], [9.652, 3.538, 6.144], [5.634, 6.361, 10.5], [0.796, 5.888, 10.535], [3.261, 10.345, 8.002], [5.963, 2.424, 9.858], [6.47, 6.634, 13.707], [2.236, 6.026, 9.79], [2.197, 9.872, 10.338], [9.216, 5.678, 13.53], [9.175, 4.836, 8.766], [6.327, 1.685, 5.37], [5.993, 0.391, 6.298], [7.098, 10.429, 10.013], [3.526, 10.022, 11.312], [0.166, 2.249, 6.003], [3.303, 5.57, 6.445], [7.569, 5.47, 13.483], [5.41, 5.811, 7.835], [2.508, 6.942, 6.862], [4.612, 0.247, 10.387], [9.994, 9.82, 14.371], [7.626, 9.008, 9.433], [2.224, 7.022, 8.454], [3.272, 8.268, 6.37], [9.987, 6.098, 8.1], [8.67, 9.215, 6.66], [1.891, 0.118, 5.829], [8.32, 8.316, 10.733], [4.352, 3.371, 7.706], [0.919, 10.38, 13.938], [10.084, 5.055, 5.698], [0.534, 0.724, 6.532], [9.538, 4.13, 10.158], [1.067, 7.062, 6.15], [3.125, 0.416, 12.592], [5.016, 6.399, 12.955], [8.748, 9.251, 8.282], [8.274, 3.358, 5.288], [9.363, 3.619, 7.728], [5.638, 2.512, 8.294], [3.827, 2.864, 11.678], [6.022, 0.986, 10.666], [6.022, 6.797, 15.241], [0.175, 4.546, 11.19], [4.597, 10.316, 5.73], [0.81, 0.624, 8.162], [6.348, 6.304, 9.035], [2.772, 3.142, 10.532], [4.548, 7.033, 11.499], [2.168, 0.381, 9.051], [7.698, 5.417, 9.03], [6.193, 1.302, 12.231], [2.805, 4.508, 9.577], [4.612, 1.768, 13.494], [6.05, 2.022, 15.014], [6.29, 8.891, 18.89], [1.141, 0.665, 22.145], [6.043, 7.558, 17.18], [2.079, 7.047, 14.669], [2.89, 7.064, 22.577], [2.89, 9.871, 22.518], [6.389, 9.873, 22.525], [6.392, 1.814, 22.576], [2.891, 4.621, 22.523], [1.099, 2.73, 17.238], [-0.193, 2.759, 14.99], [-0.532, 5.793, 17.89], [8.131, 4.668, 20.569], [9.768, 5.724, 15.0], [8.14, 7.389, 20.762], [8.14, 0.667, 22.148], [4.639, 9.916, 20.564], [2.982, 3.715, 18.865], [9.858, 8.609, 18.951], [4.812, 4.827, 18.497], [9.802, 3.394, 18.946], [1.141, 5.916, 22.15], [6.713, 5.992, 18.298], [1.416, 8.64, 16.761], [8.13, 9.916, 20.563], [3.426, 3.399, 14.197], [6.388, 4.624, 22.531], [4.64, 4.668, 20.568], [4.642, 0.666, 22.149], [7.6, 0.914, 17.282], [4.384, 9.959, 18.463], [2.914, 8.675, 19.01], [2.89, 1.812, 22.575], [-0.609, 3.252, 21.05], [9.644, 2.022, 16.623], [1.033, 4.431, 18.324], [1.138, 4.663, 20.567], [6.409, 3.494, 18.864], [2.892, 8.501, 21.046], [1.141, 2.137, 20.758], [4.641, 7.389, 20.764], [1.138, 9.912, 20.562], [1.099, 9.625, 18.402], [8.341, 4.768, 18.413], [-0.612, 9.871, 22.515], [-0.608, 7.064, 22.575], [4.904, 1.289, 17.767], [-0.428, 0.4, 17.886], [-0.609, 8.501, 21.045], [4.62, 3.704, 16.811], [6.391, 3.257, 21.052], [8.304, 9.768, 18.305], [6.392, 7.065, 22.578], [2.891, 3.252, 21.049], [4.347, 6.386, 17.424], [6.355, 2.455, 16.928], [-0.608, 1.812, 22.574], [8.139, 5.918, 22.153], [4.643, 2.139, 20.763], [7.722, 8.661, 16.76], [0.573, 6.912, 15.981], [4.642, 5.917, 22.153], [8.141, 2.14, 20.761], [-0.61, 4.622, 22.52], [4.754, 9.077, 16.709], [3.067, 2.148, 17.086], [1.808, 5.396, 16.768], [1.141, 7.386, 20.76], [8.153, 3.511, 16.821], [6.39, 8.506, 21.049], [4.924, 10.312, 14.169], [9.001, 9.676, 13.006], [3.638, 5.432, 15.179], [1.357, 2.247, 13.619], [2.906, 9.373, 14.818], [9.964, 8.386, 15.044], [9.202, 0.436, 15.256], [2.934, 1.226, 15.381], [6.938, 10.166, 14.897], [2.574, 0.555, 18.19]]}, "run_times": ["melt and quench of 2 cells with the learned potential PET-MAD, 64 runs (154 atoms): 1,943 to 4,357 s each on 4 vCPUs (AMD EPYC, Intel Xeon).", "r²SCAN relaxation, 128 runs (154 atoms): 103 to 865 s each on 16 vCPUs (AMD EPYC, Intel Xeon).", "HSE06 single point, 4 runs (154 atoms): 361 to 417 s each on 16 vCPUs (AMD EPYC)."]}